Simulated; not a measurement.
{"series": "Reduction of M(IV) with 2 × fluoride, at a net charge of 0, to M(III), with no proton", "what_changes": "the element M", "about": "These values are gathered from the members' own records, and the series may have further members that aren't given here. A pair of members is compared in the methods that have both. The methods disagree on it if two put it in opposite orders, each by more than any stated margin, and it's otherwise too close to tell if one is within that margin. Signs are counted likewise. A percentage is null where the mean size is within the margin. Agreement between methods doesn't show that they're right.", "quantities": [{"quantity": "standard potential against the hydrogen electrode, in V, with 12 outer waters", "methods_and_checks": ["Single points in def2-TZVPD and SMD water, with any CCSD(T) in a local approximation (DLPNO) and near its basis limit, on B3LYP-D4's structures and vibrations of the lowest forms that a learned potential proposed, at 25 °C. Any CCSD(T) has ωB97M-V's outer waters. All methods share their arrangements, which scatter by about 6 kJ/mol a solute, so small differences between members may be chance. Against 76 potentials that were measured, or follow from measured constants, ωB97M-V's values with 12 outer waters were 0.20 V off on average (34% of their mean size), with a mean error of +0.12. The other methods' average misses were: PBE0-D3(BJ) 0.19, r²SCAN-D4 0.31, CCSD(T) 0.08 (on 12). Between like-charged cases that differ only in the ion or the ligand, the 104 changes were off by 35% of their measured mean size, and 96% of the 83 of 0.2 V or more had the right sign. Within one oxidation state, the 46 changes were off by 14% of their measured mean size, and 100% of the 35 of 0.2 V or more had the right sign. The check of ωB97M-V, whose marks were 0.3 V, 50% and 85%, was passed."], "members": [{"member": "Ti", "note": "[TiF₂(OH)₂(H₂O)₂] + e⁻ ⇌ [TiF₂(OH)₂(H₂O)₂]⁻.", "ωB97M-V": -0.47, "PBE0-D3(BJ)": -0.54, "r²SCAN-D4": -1.05}, {"member": "V", "note": "[VOF₂(H₂O)₃] + e⁻ ⇌ [VF₂(OH)₂(H₂O)₂]⁻.", "ωB97M-V": 0.16, "PBE0-D3(BJ)": 0.12, "r²SCAN-D4": -0.27}, {"member": "Mo", "note": "[MoF₂(OH)₂(H₂O)₂] + e⁻ ⇌ [MoF₂(OH)₂(H₂O)₂]⁻.", "ωB97M-V": -0.29, "PBE0-D3(BJ)": -0.28, "r²SCAN-D4": -0.5}, {"member": "Ru", "note": "[RuF₂(OH)₂(H₂O)₂] + e⁻ ⇌ [RuF₂(OH)₂(H₂O)₂]⁻.", "ωB97M-V": 0.69, "PBE0-D3(BJ)": 0.41, "r²SCAN-D4": 0.01}], "agreement": {"margin": 0.05, "all methods": {"on_each_member's_sign": {"agree": 2, "disagree": 1, "too_close_to_tell": 1}, "on_each_pair's_order": {"agree": 6, "disagree": 0}}, "PBE0-D3(BJ) against ωB97M-V": {"on_each_member's_sign": {"agree": 4, "disagree": 0}, "on_each_pair's_order": {"agree": 6, "disagree": 0}, "mean_difference": -0.095, "mean_absolute_difference_as_percent_of_the_mean_size": 24.8, "mean_absolute_difference_in_changes_between_members_as_percent_of_their_mean_size": 22.9}, "r²SCAN-D4 against ωB97M-V": {"on_each_member's_sign": {"agree": 2, "disagree": 1, "too_close_to_tell": 1}, "on_each_pair's_order": {"agree": 6, "disagree": 0}, "mean_difference": -0.475, "mean_absolute_difference_as_percent_of_the_mean_size": 118.0, "mean_absolute_difference_in_changes_between_members_as_percent_of_their_mean_size": 39.7}}}, {"quantity": "standard potential against the hydrogen electrode, in V, with no outer waters", "methods_and_checks": ["Single points in def2-TZVPD and SMD water, with any CCSD(T) in a local approximation (DLPNO) and near its basis limit, on B3LYP-D4's structures and vibrations of the lowest forms that a learned potential proposed, at 25 °C. Each species' form was chosen by ωB97M-V, allowing for outer waters, and so needn't be its lowest without them, or in another method. Against 76 potentials that were measured, or follow from measured constants, ωB97M-V's values with no outer waters were 0.47 V off on average (83% of their mean size), with a mean error of +0.43. The other methods' average misses were: PBE0-D3(BJ) 0.36, r²SCAN-D4 0.27, LC-ωPBE-D3(BJ) 0.44, CCSD(T) 0.29 (on 12). Between like-charged cases that differ only in the ion or the ligand, the 104 changes were off by 29% of their measured mean size, and 99% of the 83 of 0.2 V or more had the right sign. Within one oxidation state, the 46 changes were off by 18% of their measured mean size, and 100% of the 35 of 0.2 V or more had the right sign. The check of ωB97M-V, whose marks were 0.3 V, 50% and 85%, was missed."], "members": [{"member": "Ti", "note": "[TiF₂(OH)₂(H₂O)₂] + e⁻ ⇌ [TiF₂(OH)₂(H₂O)₂]⁻.", "ωB97M-V": -0.74, "PBE0-D3(BJ)": -1.06, "r²SCAN-D4": -1.52, "LC-ωPBE-D3(BJ)": -0.82}, {"member": "V", "note": "[VOF₂(H₂O)₃] + e⁻ ⇌ [VF₂(OH)₂(H₂O)₂]⁻.", "ωB97M-V": -0.01, "PBE0-D3(BJ)": -0.28, "r²SCAN-D4": -0.66, "LC-ωPBE-D3(BJ)": -0.21}, {"member": "Mo", "note": "[MoF₂(OH)₂(H₂O)₂] + e⁻ ⇌ [MoF₂(OH)₂(H₂O)₂]⁻.", "ωB97M-V": -0.68, "PBE0-D3(BJ)": -0.94, "r²SCAN-D4": -1.16, "LC-ωPBE-D3(BJ)": -0.79}, {"member": "Ru", "note": "[RuF₂(OH)₂(H₂O)₂] + e⁻ ⇌ [RuF₂(OH)₂(H₂O)₂]⁻.", "ωB97M-V": 0.34, "PBE0-D3(BJ)": -0.17, "r²SCAN-D4": -0.54, "LC-ωPBE-D3(BJ)": 0.05}], "agreement": {"margin": 0.05, "all methods": {"on_each_member's_sign": {"agree": 2, "disagree": 1, "too_close_to_tell": 1}, "on_each_pair's_order": {"agree": 5, "disagree": 0, "too_close_to_tell": 1}}, "PBE0-D3(BJ) against ωB97M-V": {"on_each_member's_sign": {"agree": 2, "disagree": 1, "too_close_to_tell": 1}, "on_each_pair's_order": {"agree": 6, "disagree": 0}, "mean_difference": -0.34, "mean_absolute_difference_as_percent_of_the_mean_size": 76.8, "mean_absolute_difference_in_changes_between_members_as_percent_of_their_mean_size": 20.5}, "r²SCAN-D4 against ωB97M-V": {"on_each_member's_sign": {"agree": 2, "disagree": 1, "too_close_to_tell": 1}, "on_each_pair's_order": {"agree": 6, "disagree": 0}, "mean_difference": -0.698, "mean_absolute_difference_as_percent_of_the_mean_size": 157.6, "mean_absolute_difference_in_changes_between_members_as_percent_of_their_mean_size": 34.0}, "LC-ωPBE-D3(BJ) against ωB97M-V": {"on_each_member's_sign": {"agree": 2, "disagree": 0, "too_close_to_tell": 2}, "on_each_pair's_order": {"agree": 5, "disagree": 0, "too_close_to_tell": 1}, "mean_difference": -0.17, "mean_absolute_difference_as_percent_of_the_mean_size": 38.4, "mean_absolute_difference_in_changes_between_members_as_percent_of_their_mean_size": 18.4}}}]}